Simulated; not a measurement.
{"series": "one dangling bond's passivants (at H108, a dangling bond on As, backed by two Ga and one As) in a stack of Al₂O₃ on As-terminated GaAs(001), by the passivant", "what_changes": "the passivant", "about": "These values are gathered from the members' own records, and the series may have further members that aren't given here. A pair of members is compared in the methods that have both. The methods disagree on it if two put it in opposite orders, each by more than any stated margin, and it's otherwise too close to tell if one is within that margin. Signs are counted likewise. A percentage is null where the mean size is within the margin. Agreement between methods doesn't show that they're right.", "quantities": [{"quantity": "the binding energy against the free atoms or radicals, in eV, with the Fermi level at mid-gap in GaAs", "methods_and_checks": ["Plane-wave PAW DFT, with waves that fade out about a cutoff of 510 eV and end at 561, the one k-point (¼, ¼, ¼) and 0.01 eV of Gaussian smearing. The meta-GGA r²SCAN and the screened hybrid HSE06 each relaxed all the atoms, at a fixed lattice. The learned potential PET-MAD proposed the forms. Each defect is in its lowest held charge, and a group such as OH is whole unless a note says otherwise. A layer's band edges are calculated apart, in the same functional on a k-mesh, and lined up by the potential at its inner atoms. They are the bulk material's, and lack a thin layer's confinement, though a monolayer's are those of the lone sheet. A crystal's have r²SCAN's shift from spin–orbit coupling, which nothing else has, and a glass's lie in the tails of its bands. Against 10 measured activation energies of H₂'s reaction with dangling bonds and of the H's loss, with zero-point terms, HSE06 was 0.35 eV off on average (16% of their size). That missed our marks, but beat predicting no change between like cases. The others' mean misses were: HISS 0.36 eV (17%), r²SCAN 0.39 eV (18%). At the Si and Ge of a channel, its barriers counted from H₂ in the gas were on average 0.33 eV too low (21%), and its energies to free an H atom 0.48 eV too high (18%). Some of the measured barriers count from H₂ dissolved in the oxide, which could move that first error by 0.1 eV (6%) either way. Those are all in Si, SiGe, SiC or SiO₂, and no other material's, passivant's or step's energy was checked. r²SCAN's anharmonic X–H stretches were on average 2.6% from 12 measured ones, some of them on free surfaces. That failed our check, as it did no better between like cases than predicting no change. Against 10 measured levels of dangling bonds at Si and SiC under SiO₂, HSE06 was 0.58 eV off on average (28% of the gap). That failed our check, as it did no better between like cases than predicting no change. On Si its +1/0 levels were on average 0.31 eV too low (28%), and its 0/−1 levels 0.13 eV too high (12%). On SiC those of a C adatom over a second-layer C, which may not be the measured centre, were 2.01 eV too high (62%). Against 46 measured levels of main-group defects in bulk crystals, placed in the middle of such stacks' channels, HSE06 gave a value for 43, and was 0.13 eV off on average (7% of the gap). That missed our marks, but beat predicting no change between like cases. Against 24 measured levels of transition metals placed likewise, HSE06 was 0.18 eV off on average (13% of the gap). That passed our check. Against 9 measured levels in insulators, which are less surely assigned, HSE06 gave a value for 7, and was 0.54 eV off on average (8% of the insulator's calculated gap), mostly too low. That missed our marks, but beat predicting no change between like cases. Against 36 measured valence offsets at insulators, HSE06 was 0.73 eV off on average (36% of their size), mostly too low. That missed our marks, but beat predicting no change between like cases. HSE06's isotropic hyperfine couplings were a median of 22% from 9 measured ones. That missed our marks, but beat predicting no change between like cases. For Al₂O₃ on As-terminated GaAs(001), the HSE06 barrier for holes from GaAs into amorphous Al₂O₃, as a mean over its interfaces, is 1.01 eV (36%) over the median of 3 laboratories' measurements, which span 0.7 eV. For Al₂O₃ on As-terminated GaAs(001), the HSE06 barrier for electrons from the valence edge of GaAs into amorphous Al₂O₃, as a mean over its interfaces, is 1.87 eV (54%) under the median of 2 laboratories' measurements. On Al₂O₃ on As-terminated GaAs(001): Its faces' As was allowed to bond to the film's metal but not to O, which sets a large dipole. Eight As atoms there are threefold. In HSE06 the film's bands, and probably its defects' levels with them, lie 1.0 eV lower against the channel than on a cation-terminated (001) face, and the barrier for electrons is 0.4 eV in place of 1.4. Measured barriers are nearer the latter."], "members": [{"member": "F", "note": "At mid-gap HSE06 has the charge −1 when bare, and −2 with the passivant. The stack was built round an H atom at this site, so a larger passivant may have less room than one that was there as the insulator grew. In HSE06's charge 0 the passivant has left the defect's own atoms, and bonds to Al179 and Al211. In HSE06's charge −1 the passivant has left the defect's own atoms, and bonds to Al179 and Al211. In HSE06's charge −2 the passivant has left the defect's own atoms, and bonds to Al179 and Al211. With the passivant: In HSE06's charge 0, −1 and −2 every held start rebonded, so that the defect left the site at which it was made, or spread into the glass.", "HSE06": 4.22, "HISS": 4.33, "r²SCAN": 4.54}, {"member": "H", "note": "At mid-gap HSE06 has the charge −1 when bare, and 0 with the passivant.", "HSE06": 1.79, "HISS": 1.84, "r²SCAN": 1.83}, {"member": "NH₂", "note": "At mid-gap HSE06 has the charge −1 when bare, and 0 with the passivant. The stack was built round an H atom at this site, so a larger passivant may have less room than one that was there as the insulator grew. In HSE06 the passivant isn't only a cap, as it also bonds to other atoms: in charge 0, Ga13; in charge −1 and −2, Al179. Such a charge's energies aren't those of one bond. With the passivant: In charge 0 the atoms ended in different forms in HSE06 and r²SCAN, so part of their difference is one of structure.", "HSE06": 1.79, "HISS": 1.8, "r²SCAN": 1.79}, {"member": "OH", "note": "At mid-gap HSE06 has the charge −1 when bare, and −2 with the passivant. The stack was built round an H atom at this site, so a larger passivant may have less room than one that was there as the insulator grew. In HSE06 the passivant isn't only a cap, as it also bonds to other atoms: in charge 0 and −1, Al179. Such a charge's energies aren't those of one bond. In HSE06's charge −2 the passivant has left the defect's own atoms, and bonds to Al118, Al179 and Al211. With the passivant: In HSE06's charge −2 every held start rebonded, so that the defect left the site at which it was made, or spread into the glass. A level to a charge that stayed includes that rearrangement, which needn't be undone when the carrier returns. With the passivant: In r²SCAN charge −1 lies 1.26 eV lower, by its relaxation alone, once the defect has moved to a site nearby, which isn't counted here.", "HSE06": 3.81, "HISS": 3.88, "r²SCAN": 4.08}], "agreement": {"margin": 0.05, "all methods": {"on_each_member's_sign": {"agree": 4, "disagree": 0}, "on_each_pair's_order": {"agree": 5, "disagree": 0, "too_close_to_tell": 1}}, "HISS against HSE06": {"on_each_member's_sign": {"agree": 4, "disagree": 0}, "on_each_pair's_order": {"agree": 5, "disagree": 0, "too_close_to_tell": 1}, "mean_difference": 0.06, "mean_absolute_difference_as_percent_of_the_mean_size": 2.1, "mean_absolute_difference_in_changes_between_members_as_percent_of_their_mean_size": 3.4}, "r²SCAN against HSE06": {"on_each_member's_sign": {"agree": 4, "disagree": 0}, "on_each_pair's_order": {"agree": 5, "disagree": 0, "too_close_to_tell": 1}, "mean_difference": 0.158, "mean_absolute_difference_as_percent_of_the_mean_size": 5.4, "mean_absolute_difference_in_changes_between_members_as_percent_of_their_mean_size": 12.8}}}, {"quantity": "the energy that passivation takes up, in eV, with atoms exchanged with their elements and the Fermi level at mid-gap in GaAs", "methods_and_checks": ["Plane-wave PAW DFT, with waves that fade out about a cutoff of 510 eV and end at 561, the one k-point (¼, ¼, ¼) and 0.01 eV of Gaussian smearing. The meta-GGA r²SCAN and the screened hybrid HSE06 each relaxed all the atoms, at a fixed lattice. The learned potential PET-MAD proposed the forms. Each defect is in its lowest held charge, and a group such as OH is whole unless a note says otherwise. A layer's band edges are calculated apart, in the same functional on a k-mesh, and lined up by the potential at its inner atoms. They are the bulk material's, and lack a thin layer's confinement, though a monolayer's are those of the lone sheet. A crystal's have r²SCAN's shift from spin–orbit coupling, which nothing else has, and a glass's lie in the tails of its bands. Against 10 measured activation energies of H₂'s reaction with dangling bonds and of the H's loss, with zero-point terms, HSE06 was 0.35 eV off on average (16% of their size). That missed our marks, but beat predicting no change between like cases. The others' mean misses were: HISS 0.36 eV (17%), r²SCAN 0.39 eV (18%). At the Si and Ge of a channel, its barriers counted from H₂ in the gas were on average 0.33 eV too low (21%), and its energies to free an H atom 0.48 eV too high (18%). Some of the measured barriers count from H₂ dissolved in the oxide, which could move that first error by 0.1 eV (6%) either way. Those are all in Si, SiGe, SiC or SiO₂, and no other material's, passivant's or step's energy was checked. r²SCAN's anharmonic X–H stretches were on average 2.6% from 12 measured ones, some of them on free surfaces. That failed our check, as it did no better between like cases than predicting no change. Against 10 measured levels of dangling bonds at Si and SiC under SiO₂, HSE06 was 0.58 eV off on average (28% of the gap). That failed our check, as it did no better between like cases than predicting no change. On Si its +1/0 levels were on average 0.31 eV too low (28%), and its 0/−1 levels 0.13 eV too high (12%). On SiC those of a C adatom over a second-layer C, which may not be the measured centre, were 2.01 eV too high (62%). Against 46 measured levels of main-group defects in bulk crystals, placed in the middle of such stacks' channels, HSE06 gave a value for 43, and was 0.13 eV off on average (7% of the gap). That missed our marks, but beat predicting no change between like cases. Against 24 measured levels of transition metals placed likewise, HSE06 was 0.18 eV off on average (13% of the gap). That passed our check. Against 9 measured levels in insulators, which are less surely assigned, HSE06 gave a value for 7, and was 0.54 eV off on average (8% of the insulator's calculated gap), mostly too low. That missed our marks, but beat predicting no change between like cases. Against 36 measured valence offsets at insulators, HSE06 was 0.73 eV off on average (36% of their size), mostly too low. That missed our marks, but beat predicting no change between like cases. HSE06's isotropic hyperfine couplings were a median of 22% from 9 measured ones. That missed our marks, but beat predicting no change between like cases. For Al₂O₃ on As-terminated GaAs(001), the HSE06 barrier for holes from GaAs into amorphous Al₂O₃, as a mean over its interfaces, is 1.01 eV (36%) over the median of 3 laboratories' measurements, which span 0.7 eV. For Al₂O₃ on As-terminated GaAs(001), the HSE06 barrier for electrons from the valence edge of GaAs into amorphous Al₂O₃, as a mean over its interfaces, is 1.87 eV (54%) under the median of 2 laboratories' measurements. On Al₂O₃ on As-terminated GaAs(001): Its faces' As was allowed to bond to the film's metal but not to O, which sets a large dipole. Eight As atoms there are threefold. In HSE06 the film's bands, and probably its defects' levels with them, lie 1.0 eV lower against the channel than on a cation-terminated (001) face, and the barrier for electrons is 0.4 eV in place of 1.4. Measured barriers are nearer the latter."], "members": [{"member": "F", "note": "At mid-gap HSE06 has the charge −1 when bare, and −2 with the passivant. The stack was built round an H atom at this site, so a larger passivant may have less room than one that was there as the insulator grew. In HSE06's charge 0 the passivant has left the defect's own atoms, and bonds to Al179 and Al211. In HSE06's charge −1 the passivant has left the defect's own atoms, and bonds to Al179 and Al211. In HSE06's charge −2 the passivant has left the defect's own atoms, and bonds to Al179 and Al211. With the passivant: In HSE06's charge 0, −1 and −2 every held start rebonded, so that the defect left the site at which it was made, or spread into the glass.", "HSE06": -3.44, "HISS": -3.68, "r²SCAN": -3.69}, {"member": "H", "note": "At mid-gap HSE06 has the charge −1 when bare, and 0 with the passivant.", "HSE06": 0.48, "HISS": 0.42, "r²SCAN": 0.5}, {"member": "NH₂", "note": "At mid-gap HSE06 has the charge −1 when bare, and 0 with the passivant. The stack was built round an H atom at this site, so a larger passivant may have less room than one that was there as the insulator grew. In HSE06 the passivant isn't only a cap, as it also bonds to other atoms: in charge 0, Ga13; in charge −1 and −2, Al179. Such a charge's energies aren't those of one bond. With the passivant: In charge 0 the atoms ended in different forms in HSE06 and r²SCAN, so part of their difference is one of structure.", "HSE06": -0.31, "HISS": -0.45, "r²SCAN": -0.3}, {"member": "O in place of the As", "note": "At mid-gap HSE06 has the charge −1 when bare, and −1 with the passivant. With the passivant: In HSE06's charge +2 and +1 every held start rebonded, so that the defect left the site at which it was made, or spread into the glass. A level to a charge that stayed includes that rearrangement, which needn't be undone when the carrier returns. With the passivant: In r²SCAN charge 0 lies 0.26 eV lower, by its relaxation alone, once the defect has moved to a site nearby, which isn't counted here.", "HSE06": -0.65, "HISS": -0.67, "r²SCAN": -0.9}, {"member": "OH", "note": "At mid-gap HSE06 has the charge −1 when bare, and −2 with the passivant. The stack was built round an H atom at this site, so a larger passivant may have less room than one that was there as the insulator grew. In HSE06 the passivant isn't only a cap, as it also bonds to other atoms: in charge 0 and −1, Al179. Such a charge's energies aren't those of one bond. In HSE06's charge −2 the passivant has left the defect's own atoms, and bonds to Al118, Al179 and Al211. With the passivant: In HSE06's charge −2 every held start rebonded, so that the defect left the site at which it was made, or spread into the glass. A level to a charge that stayed includes that rearrangement, which needn't be undone when the carrier returns. With the passivant: In r²SCAN charge −1 lies 1.26 eV lower, by its relaxation alone, once the defect has moved to a site nearby, which isn't counted here.", "HSE06": -3.42, "HISS": -3.65, "r²SCAN": -3.63}, {"member": "S in place of the As", "note": "At mid-gap HSE06 has the charge −1 when bare, and 0 with the passivant.", "HSE06": -0.21, "r²SCAN": -0.21}, {"member": "Se in place of the As", "note": "At mid-gap HSE06 has the charge −1 when bare, and 0 with the passivant.", "HSE06": -0.32, "HISS": -0.31, "r²SCAN": -0.28}]}, {"quantity": "the level 0/−1 with the passivant, in eV over the valence edge of GaAs", "methods_and_checks": ["Plane-wave PAW DFT, with waves that fade out about a cutoff of 510 eV and end at 561, the one k-point (¼, ¼, ¼) and 0.01 eV of Gaussian smearing. The meta-GGA r²SCAN and the screened hybrid HSE06 each relaxed all the atoms, at a fixed lattice. The learned potential PET-MAD proposed the forms. Each defect is in its lowest held charge, and a group such as OH is whole unless a note says otherwise. A layer's band edges are calculated apart, in the same functional on a k-mesh, and lined up by the potential at its inner atoms. They are the bulk material's, and lack a thin layer's confinement, though a monolayer's are those of the lone sheet. A crystal's have r²SCAN's shift from spin–orbit coupling, which nothing else has, and a glass's lie in the tails of its bands. Against 10 measured activation energies of H₂'s reaction with dangling bonds and of the H's loss, with zero-point terms, HSE06 was 0.35 eV off on average (16% of their size). That missed our marks, but beat predicting no change between like cases. The others' mean misses were: HISS 0.36 eV (17%), r²SCAN 0.39 eV (18%). At the Si and Ge of a channel, its barriers counted from H₂ in the gas were on average 0.33 eV too low (21%), and its energies to free an H atom 0.48 eV too high (18%). Some of the measured barriers count from H₂ dissolved in the oxide, which could move that first error by 0.1 eV (6%) either way. Those are all in Si, SiGe, SiC or SiO₂, and no other material's, passivant's or step's energy was checked. r²SCAN's anharmonic X–H stretches were on average 2.6% from 12 measured ones, some of them on free surfaces. That failed our check, as it did no better between like cases than predicting no change. Against 10 measured levels of dangling bonds at Si and SiC under SiO₂, HSE06 was 0.58 eV off on average (28% of the gap). That failed our check, as it did no better between like cases than predicting no change. On Si its +1/0 levels were on average 0.31 eV too low (28%), and its 0/−1 levels 0.13 eV too high (12%). On SiC those of a C adatom over a second-layer C, which may not be the measured centre, were 2.01 eV too high (62%). Against 46 measured levels of main-group defects in bulk crystals, placed in the middle of such stacks' channels, HSE06 gave a value for 43, and was 0.13 eV off on average (7% of the gap). That missed our marks, but beat predicting no change between like cases. Against 24 measured levels of transition metals placed likewise, HSE06 was 0.18 eV off on average (13% of the gap). That passed our check. Against 9 measured levels in insulators, which are less surely assigned, HSE06 gave a value for 7, and was 0.54 eV off on average (8% of the insulator's calculated gap), mostly too low. That missed our marks, but beat predicting no change between like cases. Against 36 measured valence offsets at insulators, HSE06 was 0.73 eV off on average (36% of their size), mostly too low. That missed our marks, but beat predicting no change between like cases. HSE06's isotropic hyperfine couplings were a median of 22% from 9 measured ones. That missed our marks, but beat predicting no change between like cases. For Al₂O₃ on As-terminated GaAs(001), the HSE06 barrier for holes from GaAs into amorphous Al₂O₃, as a mean over its interfaces, is 1.01 eV (36%) over the median of 3 laboratories' measurements, which span 0.7 eV. For Al₂O₃ on As-terminated GaAs(001), the HSE06 barrier for electrons from the valence edge of GaAs into amorphous Al₂O₃, as a mean over its interfaces, is 1.87 eV (54%) under the median of 2 laboratories' measurements. On Al₂O₃ on As-terminated GaAs(001): Its faces' As was allowed to bond to the film's metal but not to O, which sets a large dipole. Eight As atoms there are threefold. In HSE06 the film's bands, and probably its defects' levels with them, lie 1.0 eV lower against the channel than on a cation-terminated (001) face, and the barrier for electrons is 0.4 eV in place of 1.4. Measured barriers are nearer the latter."], "members": [{"member": "F", "note": "In HSE06 these two charges are never the lowest together. The stack was built round an H atom at this site, so a larger passivant may have less room than one that was there as the insulator grew. In HSE06's charge 0 the passivant has left the defect's own atoms, and bonds to Al179 and Al211. In HSE06's charge −1 the passivant has left the defect's own atoms, and bonds to Al179 and Al211. In HSE06's charge −2 the passivant has left the defect's own atoms, and bonds to Al179 and Al211. With the passivant: In HSE06's charge 0, −1 and −2 every held start rebonded, so that the defect left the site at which it was made, or spread into the glass.", "HSE06": 0.66, "HISS": 0.78, "TASK": 0.65, "r²SCAN": 0.38}, {"member": "NH₂", "note": "The stack was built round an H atom at this site, so a larger passivant may have less room than one that was there as the insulator grew. In HSE06 the passivant isn't only a cap, as it also bonds to other atoms: in charge 0, Ga13; in charge −1 and −2, Al179. Such a charge's energies aren't those of one bond. With the passivant: In charge 0 the atoms ended in different forms in HSE06 and r²SCAN, so part of their difference is one of structure.", "HSE06": 1.29, "HISS": 1.37, "TASK": 1.51, "r²SCAN": 0.95}, {"member": "O in place of the As", "note": "With the passivant: In HSE06's charge +2 and +1 every held start rebonded, so that the defect left the site at which it was made, or spread into the glass. A level to a charge that stayed includes that rearrangement, which needn't be undone when the carrier returns. With the passivant: In r²SCAN charge 0 lies 0.26 eV lower, by its relaxation alone, once the defect has moved to a site nearby, which isn't counted here.", "HSE06": 0.27, "TASK": -0.23, "r²SCAN": -0.1}, {"member": "OH", "note": "In HSE06 these two charges are never the lowest together. The stack was built round an H atom at this site, so a larger passivant may have less room than one that was there as the insulator grew. In HSE06 the passivant isn't only a cap, as it also bonds to other atoms: in charge 0 and −1, Al179. Such a charge's energies aren't those of one bond. In HSE06's charge −2 the passivant has left the defect's own atoms, and bonds to Al118, Al179 and Al211. With the passivant: In HSE06's charge −2 every held start rebonded, so that the defect left the site at which it was made, or spread into the glass. A level to a charge that stayed includes that rearrangement, which needn't be undone when the carrier returns. With the passivant: In r²SCAN charge −1 lies 1.26 eV lower, by its relaxation alone, once the defect has moved to a site nearby, which isn't counted here.", "HSE06": 1.27, "HISS": 1.47, "TASK": 1.25, "r²SCAN": 0.95}, {"member": "S in place of the As", "HSE06": 0.92, "HISS": 1.02, "TASK": 0.6, "r²SCAN": 0.56}, {"member": "Se in place of the As", "HSE06": 1.02, "HISS": 1.15, "TASK": 0.81, "r²SCAN": 0.67}]}, {"quantity": "the level 0/−2 with the passivant, in eV over the valence edge of GaAs", "methods_and_checks": ["Plane-wave PAW DFT, with waves that fade out about a cutoff of 510 eV and end at 561, the one k-point (¼, ¼, ¼) and 0.01 eV of Gaussian smearing. The meta-GGA r²SCAN and the screened hybrid HSE06 each relaxed all the atoms, at a fixed lattice. The learned potential PET-MAD proposed the forms. Each defect is in its lowest held charge, and a group such as OH is whole unless a note says otherwise. A layer's band edges are calculated apart, in the same functional on a k-mesh, and lined up by the potential at its inner atoms. They are the bulk material's, and lack a thin layer's confinement, though a monolayer's are those of the lone sheet. A crystal's have r²SCAN's shift from spin–orbit coupling, which nothing else has, and a glass's lie in the tails of its bands. Against 10 measured activation energies of H₂'s reaction with dangling bonds and of the H's loss, with zero-point terms, HSE06 was 0.35 eV off on average (16% of their size). That missed our marks, but beat predicting no change between like cases. The others' mean misses were: HISS 0.36 eV (17%), r²SCAN 0.39 eV (18%). At the Si and Ge of a channel, its barriers counted from H₂ in the gas were on average 0.33 eV too low (21%), and its energies to free an H atom 0.48 eV too high (18%). Some of the measured barriers count from H₂ dissolved in the oxide, which could move that first error by 0.1 eV (6%) either way. Those are all in Si, SiGe, SiC or SiO₂, and no other material's, passivant's or step's energy was checked. r²SCAN's anharmonic X–H stretches were on average 2.6% from 12 measured ones, some of them on free surfaces. That failed our check, as it did no better between like cases than predicting no change. Against 10 measured levels of dangling bonds at Si and SiC under SiO₂, HSE06 was 0.58 eV off on average (28% of the gap). That failed our check, as it did no better between like cases than predicting no change. On Si its +1/0 levels were on average 0.31 eV too low (28%), and its 0/−1 levels 0.13 eV too high (12%). On SiC those of a C adatom over a second-layer C, which may not be the measured centre, were 2.01 eV too high (62%). Against 46 measured levels of main-group defects in bulk crystals, placed in the middle of such stacks' channels, HSE06 gave a value for 43, and was 0.13 eV off on average (7% of the gap). That missed our marks, but beat predicting no change between like cases. Against 24 measured levels of transition metals placed likewise, HSE06 was 0.18 eV off on average (13% of the gap). That passed our check. Against 9 measured levels in insulators, which are less surely assigned, HSE06 gave a value for 7, and was 0.54 eV off on average (8% of the insulator's calculated gap), mostly too low. That missed our marks, but beat predicting no change between like cases. Against 36 measured valence offsets at insulators, HSE06 was 0.73 eV off on average (36% of their size), mostly too low. That missed our marks, but beat predicting no change between like cases. HSE06's isotropic hyperfine couplings were a median of 22% from 9 measured ones. That missed our marks, but beat predicting no change between like cases. For Al₂O₃ on As-terminated GaAs(001), the HSE06 barrier for holes from GaAs into amorphous Al₂O₃, as a mean over its interfaces, is 1.01 eV (36%) over the median of 3 laboratories' measurements, which span 0.7 eV. For Al₂O₃ on As-terminated GaAs(001), the HSE06 barrier for electrons from the valence edge of GaAs into amorphous Al₂O₃, as a mean over its interfaces, is 1.87 eV (54%) under the median of 2 laboratories' measurements. On Al₂O₃ on As-terminated GaAs(001): Its faces' As was allowed to bond to the film's metal but not to O, which sets a large dipole. Eight As atoms there are threefold. In HSE06 the film's bands, and probably its defects' levels with them, lie 1.0 eV lower against the channel than on a cation-terminated (001) face, and the barrier for electrons is 0.4 eV in place of 1.4. Measured barriers are nearer the latter."], "members": [{"member": "F", "note": "The stack was built round an H atom at this site, so a larger passivant may have less room than one that was there as the insulator grew. In HSE06's charge 0 the passivant has left the defect's own atoms, and bonds to Al179 and Al211. In HSE06's charge −1 the passivant has left the defect's own atoms, and bonds to Al179 and Al211. In HSE06's charge −2 the passivant has left the defect's own atoms, and bonds to Al179 and Al211. With the passivant: In HSE06's charge 0, −1 and −2 every held start rebonded, so that the defect left the site at which it was made, or spread into the glass.", "HSE06": 0.25, "HISS": 0.41, "TASK": 0.15, "r²SCAN": 0.01}, {"member": "OH", "note": "The stack was built round an H atom at this site, so a larger passivant may have less room than one that was there as the insulator grew. In HSE06 the passivant isn't only a cap, as it also bonds to other atoms: in charge 0 and −1, Al179. Such a charge's energies aren't those of one bond. In HSE06's charge −2 the passivant has left the defect's own atoms, and bonds to Al118, Al179 and Al211. With the passivant: In HSE06's charge −2 every held start rebonded, so that the defect left the site at which it was made, or spread into the glass. A level to a charge that stayed includes that rearrangement, which needn't be undone when the carrier returns. With the passivant: In r²SCAN charge −1 lies 1.26 eV lower, by its relaxation alone, once the defect has moved to a site nearby, which isn't counted here.", "HSE06": 0.08, "HISS": 0.26, "TASK": -0.14, "r²SCAN": -0.18}], "agreement": {"margin": 0.05, "HISS against HSE06": {"on_each_member's_sign": {"agree": 2, "disagree": 0}, "on_each_pair's_order": {"agree": 1, "disagree": 0}, "mean_absolute_difference_as_percent_of_the_mean_size": 103.0, "mean_absolute_difference_in_changes_between_members_as_percent_of_their_mean_size": 11.8}, "TASK against HSE06": {"on_each_member's_sign": {"agree": 1, "disagree": 1}, "on_each_pair's_order": {"agree": 1, "disagree": 0}, "mean_difference": -0.16, "mean_absolute_difference_as_percent_of_the_mean_size": 97.0, "mean_absolute_difference_in_changes_between_members_as_percent_of_their_mean_size": 70.6}, "r²SCAN against HSE06": {"on_each_member's_sign": {"agree": 0, "disagree": 1, "too_close_to_tell": 1}, "on_each_pair's_order": {"agree": 1, "disagree": 0}, "mean_difference": -0.25, "mean_absolute_difference_as_percent_of_the_mean_size": 151.5, "mean_absolute_difference_in_changes_between_members_as_percent_of_their_mean_size": 11.8}}}, {"quantity": "the level −1/−2 with the passivant, in eV over the valence edge of GaAs", "methods_and_checks": ["Plane-wave PAW DFT, with waves that fade out about a cutoff of 510 eV and end at 561, the one k-point (¼, ¼, ¼) and 0.01 eV of Gaussian smearing. The meta-GGA r²SCAN and the screened hybrid HSE06 each relaxed all the atoms, at a fixed lattice. The learned potential PET-MAD proposed the forms. Each defect is in its lowest held charge, and a group such as OH is whole unless a note says otherwise. A layer's band edges are calculated apart, in the same functional on a k-mesh, and lined up by the potential at its inner atoms. They are the bulk material's, and lack a thin layer's confinement, though a monolayer's are those of the lone sheet. A crystal's have r²SCAN's shift from spin–orbit coupling, which nothing else has, and a glass's lie in the tails of its bands. Against 10 measured activation energies of H₂'s reaction with dangling bonds and of the H's loss, with zero-point terms, HSE06 was 0.35 eV off on average (16% of their size). That missed our marks, but beat predicting no change between like cases. The others' mean misses were: HISS 0.36 eV (17%), r²SCAN 0.39 eV (18%). At the Si and Ge of a channel, its barriers counted from H₂ in the gas were on average 0.33 eV too low (21%), and its energies to free an H atom 0.48 eV too high (18%). Some of the measured barriers count from H₂ dissolved in the oxide, which could move that first error by 0.1 eV (6%) either way. Those are all in Si, SiGe, SiC or SiO₂, and no other material's, passivant's or step's energy was checked. r²SCAN's anharmonic X–H stretches were on average 2.6% from 12 measured ones, some of them on free surfaces. That failed our check, as it did no better between like cases than predicting no change. Against 10 measured levels of dangling bonds at Si and SiC under SiO₂, HSE06 was 0.58 eV off on average (28% of the gap). That failed our check, as it did no better between like cases than predicting no change. On Si its +1/0 levels were on average 0.31 eV too low (28%), and its 0/−1 levels 0.13 eV too high (12%). On SiC those of a C adatom over a second-layer C, which may not be the measured centre, were 2.01 eV too high (62%). Against 46 measured levels of main-group defects in bulk crystals, placed in the middle of such stacks' channels, HSE06 gave a value for 43, and was 0.13 eV off on average (7% of the gap). That missed our marks, but beat predicting no change between like cases. Against 24 measured levels of transition metals placed likewise, HSE06 was 0.18 eV off on average (13% of the gap). That passed our check. Against 9 measured levels in insulators, which are less surely assigned, HSE06 gave a value for 7, and was 0.54 eV off on average (8% of the insulator's calculated gap), mostly too low. That missed our marks, but beat predicting no change between like cases. Against 36 measured valence offsets at insulators, HSE06 was 0.73 eV off on average (36% of their size), mostly too low. That missed our marks, but beat predicting no change between like cases. HSE06's isotropic hyperfine couplings were a median of 22% from 9 measured ones. That missed our marks, but beat predicting no change between like cases. For Al₂O₃ on As-terminated GaAs(001), the HSE06 barrier for holes from GaAs into amorphous Al₂O₃, as a mean over its interfaces, is 1.01 eV (36%) over the median of 3 laboratories' measurements, which span 0.7 eV. For Al₂O₃ on As-terminated GaAs(001), the HSE06 barrier for electrons from the valence edge of GaAs into amorphous Al₂O₃, as a mean over its interfaces, is 1.87 eV (54%) under the median of 2 laboratories' measurements. On Al₂O₃ on As-terminated GaAs(001): Its faces' As was allowed to bond to the film's metal but not to O, which sets a large dipole. Eight As atoms there are threefold. In HSE06 the film's bands, and probably its defects' levels with them, lie 1.0 eV lower against the channel than on a cation-terminated (001) face, and the barrier for electrons is 0.4 eV in place of 1.4. Measured barriers are nearer the latter."], "members": [{"member": "F", "note": "In HSE06 these two charges are never the lowest together. The stack was built round an H atom at this site, so a larger passivant may have less room than one that was there as the insulator grew. In HSE06's charge 0 the passivant has left the defect's own atoms, and bonds to Al179 and Al211. In HSE06's charge −1 the passivant has left the defect's own atoms, and bonds to Al179 and Al211. In HSE06's charge −2 the passivant has left the defect's own atoms, and bonds to Al179 and Al211. With the passivant: In HSE06's charge 0, −1 and −2 every held start rebonded, so that the defect left the site at which it was made, or spread into the glass.", "HISS": 0.03}, {"member": "NH₂", "note": "The stack was built round an H atom at this site, so a larger passivant may have less room than one that was there as the insulator grew. In HSE06 the passivant isn't only a cap, as it also bonds to other atoms: in charge 0, Ga13; in charge −1 and −2, Al179. Such a charge's energies aren't those of one bond. With the passivant: In charge 0 the atoms ended in different forms in HSE06 and r²SCAN, so part of their difference is one of structure.", "HSE06": 1.33, "HISS": 1.51, "TASK": 1.26, "r²SCAN": 1.09}, {"member": "O in place of the As", "note": "With the passivant: In HSE06's charge +2 and +1 every held start rebonded, so that the defect left the site at which it was made, or spread into the glass. A level to a charge that stayed includes that rearrangement, which needn't be undone when the carrier returns. With the passivant: In r²SCAN charge 0 lies 0.26 eV lower, by its relaxation alone, once the defect has moved to a site nearby, which isn't counted here.", "HSE06": 0.75, "HISS": 0.99, "TASK": 0.79, "r²SCAN": 0.53}, {"member": "OH", "note": "In HSE06 these two charges are never the lowest together. The stack was built round an H atom at this site, so a larger passivant may have less room than one that was there as the insulator grew. In HSE06 the passivant isn't only a cap, as it also bonds to other atoms: in charge 0 and −1, Al179. Such a charge's energies aren't those of one bond. In HSE06's charge −2 the passivant has left the defect's own atoms, and bonds to Al118, Al179 and Al211. With the passivant: In HSE06's charge −2 every held start rebonded, so that the defect left the site at which it was made, or spread into the glass. A level to a charge that stayed includes that rearrangement, which needn't be undone when the carrier returns. With the passivant: In r²SCAN charge −1 lies 1.26 eV lower, by its relaxation alone, once the defect has moved to a site nearby, which isn't counted here.", "HSE06": -1.11, "HISS": -0.96, "TASK": -1.54, "r²SCAN": -1.31}, {"member": "S in place of the As", "HSE06": 0.95, "HISS": 1.16, "TASK": 1.01, "r²SCAN": 0.72}, {"member": "Se in place of the As", "HSE06": 1.03, "HISS": 1.23, "TASK": 1.07, "r²SCAN": 0.79}]}]}